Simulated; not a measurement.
{"formula": "Mo3Si", "space_group": "Pm-3n", "property": "shifts of the vibrations at Γ with pressure", "method": {"name": "harmonic modes at Γ, from force constants by perturbation theory in r²SCAN, in cells with 2% less and more volume, with the shape and atoms relaxed", "program": "The DFT code, with our own scripts for the modes and their slopes", "known_error": "In our only test on a metal, Sb, the slope was nearly twice the measured one, while in 14 insulators without moments, half of 62 measured slopes, all under 10 cm⁻¹ per GPa, were met within 0.4."}, "notes": ["A Grüneisen parameter is −d ln ν/d ln V, and a slope is that times the frequency over the bulk modulus, both at zero pressure and 0 K.", "In our tests, two codes' Grüneisen parameters differed by up to 0.15 for lines above 170 cm⁻¹, and mostly by up to 0.4 for those from 90 to 150, and none under 90 was compared. For a line near 90 cm⁻¹ that pressure softens fast, they were −5.9 and −4.4.", "The k-points can move a metal's low modes far: in our tests a denser mesh raised one by half in one metal, and made a large imaginary one real in another."], "caution": "Some of these results are doubtful; see the notes after them.", "values": {"highest_mode_slope_cm-1_per_GPa": 2.5, "highest_mode_gruneisen_parameter": 1.97, "least_gruneisen_parameter_of_modes_from_50_cm-1": 1.5, "modes": [{"frequency_cm-1": 147, "symmetry": "T1u", "allowed_in": "infrared", "gruneisen_parameter": 1.5, "slope_cm-1_per_GPa": 0.8, "kinetic_energy_and_motion": "Mo 98%"}, {"frequency_cm-1": 190, "symmetry": "T1g", "allowed_in": "neither Raman nor infrared", "gruneisen_parameter": 1.52, "slope_cm-1_per_GPa": 1.1, "kinetic_energy_and_motion": "Mo 100%"}, {"frequency_cm-1": 191, "symmetry": "T2u", "allowed_in": "neither Raman nor infrared", "gruneisen_parameter": 1.9, "slope_cm-1_per_GPa": 1.4, "kinetic_energy_and_motion": "Mo 85%"}, {"frequency_cm-1": 209, "symmetry": "T2g", "allowed_in": "Raman", "gruneisen_parameter": 1.63, "slope_cm-1_per_GPa": 1.3, "kinetic_energy_and_motion": "Mo 100%"}, {"frequency_cm-1": 266, "symmetry": "A2g", "allowed_in": "neither Raman nor infrared", "gruneisen_parameter": 2.44, "slope_cm-1_per_GPa": 2.5, "kinetic_energy_and_motion": "Mo 100%"}, {"frequency_cm-1": 287, "symmetry": "Eg", "allowed_in": "Raman", "gruneisen_parameter": 2.7, "slope_cm-1_per_GPa": 2.9, "kinetic_energy_and_motion": "Mo 100%"}, {"frequency_cm-1": 317, "symmetry": "T1u", "allowed_in": "infrared", "gruneisen_parameter": 2.02, "slope_cm-1_per_GPa": 2.4, "kinetic_energy_and_motion": "Si 89%; stretches Mo–Si"}, {"frequency_cm-1": 339, "symmetry": "T2u", "allowed_in": "neither Raman nor infrared", "gruneisen_parameter": 1.97, "slope_cm-1_per_GPa": 2.5, "kinetic_energy_and_motion": "Si 85%; stretches Mo–Si"}], "bulk_modulus_GPa": 264}, "structure": {"cell": {"a": 4.885}, "sites": [["Mo", "6c", 0.25, 0, 0.5], ["Si", "2a", 0, 0, 0]], "relaxed_in": "r²SCAN", "starting_structure": "a measured one from the Crystallography Open Database"}, "ground_state": {"method": "r²SCAN", "program": "dft", "energy_above_hull_meV_per_atom": 0, "magnetic_order": "none"}, "notes_on_the_results": {"notes": ["If it's really a metal, free electrons largely hide the infrared lines.", "A separate calculation of its harmonic spectrum, by frozen waves, found no imaginary mode at its own wavevectors."]}, "run_times": {"this_property": ["r²SCAN relaxation in a fixed cell, 3 runs (8 atoms, 686 k-points, 1 step): 5 s each on 4 vCPUs (AMD EPYC), summing to 15 s.", "r²SCAN DFPT Γ-point phonons with their ground state, 3 runs (8 atoms, 686 k-points): 46 to 81 s each on 16 vCPUs (AMD EPYC), summing to 3.2 min.", "Together these used 53 vCPU-minutes."]}}